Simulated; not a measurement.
{"formula": "ZnNb4Te8", "space_group": "F-43m", "property": "band gap", "method": {"name": "HSE06, without phonons or spin–orbit coupling", "program": "dft", "known_error": "In our one test on a magnet of a 4d or 5d metal HSE06's gap was about 2 eV wider than the measured one, and in 44 magnetic insulators of 3d metals it missed by 0.7 eV on average."}, "notes": ["The least direct gap is taken within one spin.", "Spin–orbit coupling, which is left out, may narrow or close this gap.", "In our tests on 257 tellurides, it took 0.2 eV off the gap in the median, and up to 0.6.", "HSE06 with spin–orbit coupling isn't set up here for magnets.", "An atomic sphere holds only a third to three quarters of a 4d or 5d ion's spin.", "The remaining notes are on the crystal's structure and ground state.", "r²SCAN+rVV10 can choose the wrong magnetic order, or give one to a crystal that really has none."], "caution": "Some of these results are doubtful; see the notes after them.", "values": {"band_gap_eV": 0.52, "gap_type": "between opposite spins", "valence_top_at": "Γ", "conduction_bottom_at": "X", "least_direct_gap_eV": 0.77, "least_direct_gap_at": "Γ", "band_gap_with_spin_orbit_eV": null, "sizes_of_the_largest_moments_within_atomic_spheres_μB": {"Nb": 0.91}}, "structure": {"cell": {"a": 11.188}, "sites": [["Zn", "4a", 0, 0, 0], ["Nb", "16e", 0.3975, 0.3975, 0.3975], ["Te", "16e", 0.1352, 0.1352, 0.1352], ["Te", "16e", 0.6366, 0.6366, 0.6366]], "relaxed_in": "r²SCAN+rVV10", "starting_structure": "a guess, made by putting other elements into another crystal's structure, and relaxing or resizing it with learned potentials"}, "ground_state": {"method": "r²SCAN+rVV10", "program": "dft", "energy_above_hull_meV_per_atom": 20, "band_gap_eV": 0.21, "band_gap_with_spin_orbit_eV": 0.0, "magnetic_order": "ferrimagnetic"}, "notes_on_the_results": {"notes": ["The valence top is in the spin of the positive moments, and the conduction bottom in the other.", "HSE06 can hold up moments and open a false gap in a compound of a 4d or 5d metal that is really a metal, as many ruthenates and molybdates are.", "The remaining notes are on the crystal's structure and ground state.", "In its magnetic order, a distortion shifts atoms by up to 0.01 Å, which is averaged out in the structure that is given.", "Calculated moments can open a gap as narrow as this crystal's in one that is really a metal, as r²SCAN's do in TaSe₂, though a real gap may also be wider."]}, "run_times": {"this_property": ["HSE06 single point with band energies, 3 runs (13 atoms, 3×3×3 k-mesh, spin-polarised): from 87 s (bands at 5 k-points) to 87 s (bands at 3 k-points) on 16 vCPUs (AMD EPYC), summing to 4.3 min.", "PBEsol+U single point, 7 runs (13 atoms, 2×2×2 k-mesh, spin-polarised): 10 to 15 s each on 4 vCPUs (AMD EPYC), summing to 85 s.", "PBEsol+U search for the lowest filling of the orbitals (13 atoms, 2×2×2 k-mesh, spin-polarised, light settings): 3.0 min on 4 vCPUs (AMD EPYC).", "Together these used 87 vCPU-minutes."]}}